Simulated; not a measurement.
{"formula": "Nd2Cu2Cd", "space_group": "P4/mbm", "property": "optical response and colour of a metal", "method": {"name": "r²SCAN", "program": "our DFT code", "known_error": "In our tests on 21 metals, its reflectance near 633 nm missed the measured one by 4 percentage points in the median, but by 19 to 28 in copper, TiN and AuAl₂, and in an earlier test by 38 in VN."}, "notes": ["The spectrum is that of independent particles, without local fields or spin–orbit coupling. The free electrons' damping isn't calculated, but taken as 0.1 eV. The transitions between bands are smeared by 0.1 eV, and their lifetimes, which would smooth peaks and dips, are left out.", "A reflectance is a flat surface's at normal incidence, and the colour is that of its mirror reflection in daylight. They and ε are means over polarisations. The film is free-standing and has that mean ε, and the sunlight is AM1.5G. The sphere is far smaller than the wavelength, and a value for a range is a mean over photon energy. The dip is the lowest clear local minimum from 390 to 750 nm, and its place is only rough.", "r²SCAN puts the filled d bands of Cu too high, so any transitions from them begin too low, in a true metal by some tenths of an eV. The 4f electrons of Nd are held in the core, so every transition from or to them is missing.", "The lowest plasmon is taken as the first energy at which ε₁ rises through zero with an ε₂ under 2, or under 5 if that zero is sharp. The strongest peak of energy loss can lie far higher. Over 8 eV ε₁ often grazes zero, so the plasmon can be many eV wide, and another zero could have counted. Its energy hasn't been tested against measurement.", "The remaining notes are on the crystal's structure and ground state.", "A real form can lie above another if it is made at high pressure or temperature. DFT can also misrank two forms, as r²SCAN puts rutile above anatase, and hcp Co above bcc.", "Nd is calculated as trivalent, with its 4f electrons held in the core, so their moment and levels are left out. Its PAW file is pslibrary's, regenerated with an added f projector that was set by agreement with VASP."], "structure": {"cell": {"a": 7.718, "c": 3.818}, "sites": [["Nd", "4g", 0.1763, 0.6763, 0], ["Cu", "4h", 0.383, 0.883, 0.5], ["Cd", "2b", 0, 0, 0.5]], "relaxed_in": "r²SCAN", "starting_structure": "a calculated one from the Materials Project"}, "values": {"unscreened_plasma_energy_of_free_electrons_eV": 3.76, "least_unscreened_plasma_energy_over_polarisations_eV": 3.67, "polarisation_of_plasmon_and_onset": "none, as they are those of the mean ε", "lowest_plasmon_eV": 11.96, "interband_onset_eV": null, "reflectance_percent": {"450 nm": 41, "550 nm": 51, "633 nm": 52, "650 nm": 54}, "permittivity_at_633_nm": {"ε1": -3.5, "ε2": 12}, "dip_in_reflectance": {"wavelength_nm": 460, "reflectance_percent": 40}, "interband_ε2": {"0.5 eV": 79, "0.75 eV": 54, "1 eV": 37, "1.25 eV": 25, "1.5 eV": 19, "2 eV": 12, "3 eV": 12, "5 eV": 6.0}, "plasmonic_quality_−ε1/ε2_at_633_nm": 0.3, "colour_CIELAB": {"L*": 76, "a*": -2, "b*": 9, "C*": 9}, "sunlight_absorbed_by_an_opaque_piece_percent": 39, "daylight_through_a_10_nm_film_percent": 35, "width_of_hyperbolic_range_eV": 0.0, "absorption_of_a_small_sphere_in_water_um2_per_um3": {"400 to 700 nm": 22, "700 to 1350 nm": 5.7}, "mean_interband_ε2_from_800_to_2500_nm": 40}, "ground_state": {"method": "r²SCAN", "program": "our DFT code", "energy_above_hull_meV_per_atom": 12, "magnetic_order_without_4f_moments": "none"}, "notes_on_the_results": {"notes": ["The free electrons' plasma energy is 3.76 eV (3.7 across c and 3.9 along c). The mean ε₁ first rises through zero at 2.64 eV, but with an ε₂ of 9.0 that is too damped to count as a plasmon. The lowest zero that is sharp, or has little loss, is the plasmon at 11.96 eV.", "Up to 8 eV, the mean ε₂ of the transitions between bands has a local peak of 13 at 3.0 eV. It is already over 1 at 0.3 eV, the lowest energy that is looked at, so no onset is given. A clear window, in which it stays under 1 just above the plasmon, is looked for only where the plasmon lies under 5 eV.", "At 633 nm, depending on the polarisation, it reflects 54% across c and 46% along c, a contrast of 8 points.", "Between 0.5 and 5 eV, a small sphere of it in water absorbs with its most prominent peak at 2.56 eV, where its cross-section for each volume is 28 μm² per μm³ and ε is −2.6 + 9.1i for the polarisation that absorbs most. By 5 eV that cross-section has risen further, to 86. The sphere's plasmon needs ε₁ near −3.5 and a small ε₂.", "From 2.81 eV to 3.17 eV, ε₁ is negative for one polarisation and positive for another, and that is the widest of several such stretches. But to count as hyperbolic it has to be larger in size than ε₂ in both, and no such range is 0.05 eV wide. Within that stretch it comes nearest at 3.05 eV, where ε is −2.2 + 11i across c and 3.2 + 16i along c.", "The remaining notes are on the crystal's structure and ground state.", "The crystal lies 12 meV per atom above another structure of this formula, one from the Materials Project in space group Cmmm."]}, "run_times": {"this_property": ["Our DFT code, r²SCAN single point with independent-particle optics (10 atoms, 252 k-points, 63-point k-mesh for the optics, 167 bands, k·p interpolation between the k-points): 53 s on 4 vCPUs (AMD EPYC)."]}}